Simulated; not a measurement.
{"property": "core-level binding energies and their shifts (XPS)", "surface": "α-cristobalite SiO₂(101) with 4.9 single silanols per nm²", "species": "What this step leaves on the surface.", "step": "Next cycle's ligand exchange, on α-cristobalite SiO₂(101) with 4.9 single silanols per nm²: first AlMe₃ monomer binds at O–H and loses Me as CH₄; then H₂O replaces the grafted group's Me with OH, releasing CH₄ (twice); and in this step Hf(NMe₂)₄ binds at the grafted group's O–H and loses NMe₂ as HNMe₂", "equation": "Al–O–H* + Hf(NMe₂)₄ → Al–O–Hf(NMe₂)₃* + HNMe₂", "notation": "A star marks what is bound to the surface. The atoms before a grafted atom count the surface's hydrogens that its ligands have taken, and it may be bonded to more. Me is methyl and NMe₂ is dimethylamido.", "molecules": ["AlMe₃, trimethylaluminium (TMA)", "H₂O, water", "Hf(NMe₂)₄, tetrakis(dimethylamido)hafnium (TDMAH)", "HNMe₂, dimethylamine"], "structure_from": "r²SCAN+rVV10 in our DFT code relaxed it, after a search with a learned potential. Nothing here shows that the step occurs, and the product may have lower forms.", "series": ["Core levels after a step on α-cristobalite SiO₂(101) with 4.9 single silanols per nm²: first AlMe₃ monomer binds at O–H and loses Me as CH₄; then H₂O replaces the grafted group's Me with OH, releasing CH₄ (twice); and in this step M(NMe₂)₄ binds at the grafted group's O–H and loses NMe₂ as HNMe₂, changing the central atom M", "Core levels after a step on α-cristobalite SiO₂(101) with 4.9 single silanols per nm²: first AlMe₃ monomer binds at O–H and loses Me as CH₄; then H₂O replaces the grafted group's Me with OH, releasing CH₄ (twice); and in this step HfL₄ binds at the grafted group's O–H and loses L as HL, changing the ligand L", "Core levels after a step on α-cristobalite SiO₂(101) with 4.9 single silanols per nm², at a grafted M–OH: Hf(NMe₂)₄ binds at O–H and loses NMe₂ as HNMe₂, changing the hydroxide or amide that is grafted beneath"], "slab": "The slab was cut from the bulk crystal, with two sheets of tetrahedra. Its lowest layers are held at the bulk's places, and their cut bonds are capped with H. Its top was annealed with the learned potential PET-MAD-S 1.6, and r²SCAN+rVV10 then chose among several forms. Here its cell has 66 O, 32 Si, 34 H, Al, Hf, 6 C and 3 N in all, on 1.63 nm², which makes 0.61 of the added species per nm².", "definition": "A binding energy is the energy that takes one electron out of that atom's core shell, with the other electrons relaxed and the nuclei held, as in the main line of an X-ray photoelectron spectrum (XPS). It counts from the clean face's vacuum level, with the substrate's own lines held where they are on the clean face, as spectra are aligned in practice. A measured spectrum counts from the sample's Fermi level, and so lies several eV lower, so it's the distances between the lines here, the substrate's included, that compare with one. A shift is this line less the other, so that a positive one is a higher binding energy. Its initial-state part is the change in the depth of the shell's Kohn–Sham level without a hole, and its final-state part is the rest, which is negative where the hole is better screened. Satellites, multiplets and vibrations are left out.", "method": "Plane-wave PAW DFT in VASP 6.6.1, in r²SCAN, HSE06 and PBEsol, all on that one structure, with a cutoff of 450 eV, real-space projectors, Gaussian smearing of 0.05 eV, the Γ point, and the Coulomb kernel cut off across the vacuum. The PAW files are O, Si_GW, H, Al_GW, Hf_sv_GW, C and N_GW. Each energy is the difference of two self-consistent total energies, with and without the hole (ΔSCF). The hole is spherical and has no spin, and the rest of the core is frozen. The runs have no spin. The electron leaves the slab. Our own classical correction turns the thin slab, with a hole in every cell, into a thick solid with one hole. It treats the hole as a charge in a layered dielectric (after Komsa and Pasquarello, Phys. Rev. Lett. 110, 095505, 2013), whose permittivity is the slab's own answer to a field in r²SCAN. With a hole the bands' fillings are held, with few or no empty bands, so VASP's warnings of too few bands and of their order are expected. The energy is minimised until a step gains under 3 meV, or for at most 16 steps (twice, if those still gain over 30), in PBEsol from the ground state's orbitals, and then in each other functional from the last one's. That aims at the state which grows out of the ground state, though where the hole pulls an empty level down, electrons can drift into it. Charges are Bader's, from critic2, and count the hole's own. They're only a rough guide to a shift, since a hole makes its atom's basin swell, and the border between two atoms of one element moves easily. So a species' gain of Bader electrons overstates what the hole draws from the slab, most of all where its atom is bonded to the surface. A bond here is a distance within about 0.4 Å of the sum of two covalent radii. For H that is 0.3 Å, so a line's fragment may be named without an H that bridges to the surface.", "scale": "The calculation gives only differences, so each functional is made to match one measured line of each element, which no shift depends on: Al 2p3/2 at 72.7 eV from the Fermi level in aluminium (as given by Preobrajenski et al., 2021), with HSE06 made to match r²SCAN on AlCl3 gas instead; Hf 4f7/2 at 14.2 eV from the Fermi level in hafnium (as given by the X-Ray Data Booklet), with HSE06 made to match r²SCAN on HfCl4 gas instead; O 1s at 539.9 eV in H2O gas (as given by Ozaki et al., 2016); N 1s at 405.52 eV in NH3 gas (as given by Jana and Herbert, 2023); C 1s at 290.84 eV in CH4 gas (as given by Wang and Chong, 2025); Si 2p3/2 at 107.1 eV in SiH4 gas (our estimate from the 107.3 eV that Ozaki et al., 2016 give for Si 2p, which we take for the doublet's centre). ", "known_errors": "Our lab check was on OH, water and small molecules on oxides, half of them on TiO₂. r²SCAN missed 14 measured shifts between two lines of one element in one sample by 0.30 eV on average, or 11% of their mean size (HSE06 by 0.31 eV and PBEsol by 0.29 eV), and by 1.1 at most, and had the right sign in 14 of the 14 of 0.2 eV or more. It missed 4 distances between lines of unlike elements by 0.34 eV on average, or 0.16% (HSE06 by 0.26 eV and PBEsol by 0.53 eV), and by 0.5 at most. That met our own marks. It had no case like this one, with such a species on this sort of substrate, so these values' errors may be larger. A transition metal's own line in a compound is less sure: r²SCAN missed 6 measured shifts of Ti, Cr, Fe and Co between gases by 0.45 eV on average, or 18% (HSE06 by 0.30 eV). The scale of Al and Hf is set in a metallic crystal, and carries over to other materials less well. On such scales r²SCAN's binding energies of gases were off from measurements by -0.1 to +0.1 eV for Sn, -1.2 to -0.3 eV for Ti, -1.1 to -0.3 eV for Cr, +0.3 to +0.4 eV for Fe and +0.2 to +0.9 eV for Co (at most 0.3%), and no other element was tested. A distance between such a line and another element's has that error too, and shifts between like compounds should be surer. On the molecules by which we chose the PAW files, r²SCAN's shifts differed on average from those of all-electron PySCF, whose whole core relaxes, by 0.15 eV for Al (6%; 6 molecules; 0.09 eV in the final-state part alone), 0.04 eV for Hf (2%; 3 molecules; 0.25 eV in the final-state part alone), 0.03 eV for O (2%; 8 molecules; 0.05 eV in the final-state part alone), 0.04 eV for N (1%; 8 molecules; 0.02 eV in the final-state part alone), 0.05 eV for C (1%; 10 molecules; 0.03 eV in the final-state part alone) and 0.18 eV for Si (7%; 6 molecules; 0.11 eV in the final-state part alone). In tests on a few insulators and semiconductors, a line moved by 0.03 eV on average and 0.16 at most with the holes twice as far apart, at the same coverage (21 holes, in PBEsol); by 0.03 eV on average and 0.10 at most with a thicker slab (9 holes, in PBEsol); by 0.01 eV on average and 0.08 at most with a finer k-mesh (15 holes, in PBEsol); by 0.03 eV on average and 0.13 at most with a cutoff of 600 eV and exact projectors (9 holes, in r²SCAN). Between our thin slabs of one compound, the distance of the substrate's own lines from each other varies by up to about 0.4 eV (0.7 in SrTiO₃). No shift of a surface species from a free molecule was checked against measurements, and such a one also has the error of the face's vacuum level. The lines are for this coverage, and include the field of the species in the other cells. In three PBEsol tests outside metals, a quarter of the coverage moved a line by 0.14 to 0.37 eV, or 14 to 27% of the species' change to the vacuum level. A line also depends on its structure: bonds 0.02 Å shorter moved one molecule's Hf 4f by 0.22 eV.", "doubts_on_the_structure": ["Each line's atom is described by its bonds in the structure that was used."], "substrate": {"about": "Its own lines are of a hole on one atom near the clean slab's middle, which is only 4 Å under its outermost atoms, moved by their initial-state shifts to the mean of that element's atoms there.", "binding_energy_eV": {"Si 2p3/2": {"r²SCAN": 108.64, "HSE06": 108.69, "PBEsol": 108.4}, "O 1s": {"r²SCAN": 537.97, "HSE06": 537.95, "PBEsol": 537.94}}, "electronic_permittivity_in_the_slab's_middle_in_r²SCAN": 2.2, "change_of_the_vacuum_level_from_the_clean_face's_in_r²SCAN_eV": -0.3}, "lines": [{"line": "Al 2p3/2", "atom": "Al1", "which_is": "Al in C6H20AlHfN3O2, bonded to 2 O, and to 2 O of the surface", "atoms_like_it_with_itself": 1, "bond_lengths_ang": {"O": [1.77, 1.77], "surface O": [1.73, 1.75]}, "height_over_the_clean_face's_outermost_heavy_atom_ang": 0.7, "binding_energy_eV": {"r²SCAN": 79.93, "HSE06": 79.93, "PBEsol": 79.71}, "shifts": [{"from": "free AlMe3's Al bonded to 3 C", "eV": {"r²SCAN": 0.59, "HSE06": 0.63, "PBEsol": 0.39}, "initial-state_part_in_r²SCAN_eV": 1.16, "final-state_part_in_r²SCAN_eV": -0.57}], "in_r²SCAN": {"bader_charge_without_and_with_the_hole_e": [2.49, 2.98], "species'_gain_of_bader_electrons_with_the_hole": 0.28, "correction_for_the_hole's_images_already_included_eV": 2.21}}, {"line": "Hf 4f7/2", "atom": "Hf2", "which_is": "Hf in C6H20AlHfN3O2, bonded to 3 N and 2 O", "atoms_like_it_with_itself": 1, "bond_lengths_ang": {"N": [2.01, 2.03, 2.04], "O": [2.15, 2.33]}, "height_over_the_clean_face's_outermost_heavy_atom_ang": 2.9, "binding_energy_eV": {"r²SCAN": 20.68, "HSE06": 20.69, "PBEsol": 20.34}, "shifts": [{"from": "free Hf(NMe2)4's Hf bonded to 4 N", "eV": {"r²SCAN": 0.49, "HSE06": 0.5, "PBEsol": 0.42}, "initial-state_part_in_r²SCAN_eV": 0.92, "final-state_part_in_r²SCAN_eV": -0.43}], "in_r²SCAN": {"bader_charge_without_and_with_the_hole_e": [2.4, 2.41], "species'_gain_of_bader_electrons_with_the_hole": 0.06, "correction_for_the_hole's_images_already_included_eV": 2.39}}, {"line": "O 1s", "atom": "O3", "which_is": "O in C6H20AlHfN3O2, bonded to H, Al and Hf", "atoms_like_it_with_itself": 2, "bond_lengths_ang": {"H": [0.98], "Al": [1.77], "Hf": [2.15]}, "hydrogen_bonds": ["donated to O, 1.69 Å from the H"], "height_over_the_clean_face's_outermost_heavy_atom_ang": 1.0, "binding_energy_eV": {"r²SCAN": 537.63, "HSE06": 537.63, "PBEsol": 537.57}, "shifts": [{"from": "the substrate's own line", "eV": {"r²SCAN": -0.35, "HSE06": -0.32, "PBEsol": -0.37}, "initial-state_part_in_r²SCAN_eV": -0.25, "final-state_part_in_r²SCAN_eV": -0.1}, {"from": "free H2O's O bonded to 2 H", "eV": {"r²SCAN": -2.27, "HSE06": -2.27, "PBEsol": -2.33}, "initial-state_part_in_r²SCAN_eV": 0.33, "final-state_part_in_r²SCAN_eV": -2.6}], "in_r²SCAN": {"bader_charge_without_and_with_the_hole_e": [-1.46, -0.85], "species'_gain_of_bader_electrons_with_the_hole": 0.12, "range_of_the_like_atoms'_initial-state_shifts_from_this_one_eV": [0.0, 0.17], "correction_for_the_hole's_images_already_included_eV": 2.25}}, {"line": "N 1s", "atom": "N4", "which_is": "N in C6H20AlHfN3O2, bonded to 2 C and Hf", "atoms_like_it_with_itself": 3, "bond_lengths_ang": {"C": [1.45, 1.45], "Hf": [2.04]}, "height_over_the_clean_face's_outermost_heavy_atom_ang": 4.8, "binding_energy_eV": {"r²SCAN": 402.91, "HSE06": 402.95, "PBEsol": 403.05}, "shifts": [{"from": "free Hf(NMe2)4's N bonded to 2 C and Hf", "eV": {"r²SCAN": -0.05, "HSE06": -0.06, "PBEsol": -0.08}, "initial-state_part_in_r²SCAN_eV": 0.42, "final-state_part_in_r²SCAN_eV": -0.47}], "in_r²SCAN": {"bader_charge_without_and_with_the_hole_e": [-1.3, -1.2], "species'_gain_of_bader_electrons_with_the_hole": 0.05, "range_of_the_like_atoms'_initial-state_shifts_from_this_one_eV": [-0.15, 0.19], "correction_for_the_hole's_images_already_included_eV": 2.48}}, {"line": "C 1s", "atom": "C5", "which_is": "C in C6H20AlHfN3O2, bonded to 3 H and N", "atoms_like_it_with_itself": 6, "bond_lengths_ang": {"H": [1.09, 1.1, 1.1], "N": [1.45]}, "height_over_the_clean_face's_outermost_heavy_atom_ang": 5.3, "binding_energy_eV": {"r²SCAN": 290.71, "HSE06": 290.75, "PBEsol": 290.67}, "shifts": [{"from": "free Hf(NMe2)4's C bonded to 3 H and N (the mean of 8 such atoms, at 290.92 eV in r²SCAN, which lie from 290.85 to 290.98)", "eV": {"r²SCAN": -0.2, "HSE06": -0.19, "PBEsol": -0.22}, "initial-state_part_in_r²SCAN_eV": 0.2, "final-state_part_in_r²SCAN_eV": -0.4}], "in_r²SCAN": {"bader_charge_without_and_with_the_hole_e": [0.39, -0.73], "species'_gain_of_bader_electrons_with_the_hole": 0.05, "range_of_the_like_atoms'_initial-state_shifts_from_this_one_eV": [-0.03, 0.31], "correction_for_the_hole's_images_already_included_eV": 2.53}}, {"line": "O 1s", "atom": "O6", "which_is": "surface O bonded to Si, and to Al of the species", "atoms_like_it_with_itself": 2, "bond_lengths_ang": {"Si": [1.6], "species Al": [1.73]}, "height_over_the_clean_face's_outermost_heavy_atom_ang": 0.1, "binding_energy_eV": {"r²SCAN": 536.98, "HSE06": 536.96, "PBEsol": 536.98}, "shifts": [{"from": "the substrate's own line", "eV": {"r²SCAN": -1.0, "HSE06": -0.99, "PBEsol": -0.96}, "initial-state_part_in_r²SCAN_eV": -0.92, "final-state_part_in_r²SCAN_eV": -0.08}], "in_r²SCAN": {"bader_charge_without_and_with_the_hole_e": [-1.62, -0.88], "range_of_the_like_atoms'_initial-state_shifts_from_this_one_eV": [0.0, 0.21], "correction_for_the_hole's_images_already_included_eV": 2.14}}], "agreement_of_the_functionals": {"shifts_whose_sign_they_agree_on": 6, "shifts_whose_sign_they_disagree_on": 0, "other_shifts_within_0.1_eV_of_zero_in_one_or_more": 1, "their_mean_span": "0.08 eV, or 11% of the shifts' mean size"}, "clean_face's_top_atoms'_binding_energies_in_r²SCAN_eV": ["O bonded to H and Si, 0.3 Å deep: 538.52", "O bonded to 2 Si, 1.3 Å deep: 538.13", "O bonded to 2 Si, 1.9 Å deep: 538.04", "O bonded to 2 Si, 2.9 Å deep: 537.98"], "structure": {"about": "In Å, with z along the outward normal. The atoms with lines are numbered, and the rest of the species and the slab's nearest atoms follow.", "cell_ang": [[12.857, 0.0, 0.0], [-2.052, 12.692, 0.0], [0.0, 0.0, 25.0]], "atoms": ["Al1 0.00 0.00 0.00", "Hf2 -0.90 -2.04 2.19", "O3 0.20 -1.72 0.38", "N4 -0.27 -1.72 4.10", "C5 0.33 -0.52 4.66", "O6 1.47 0.69 -0.59", "O -0.54 0.20 1.68", "H -1.16 0.87 1.98", "H 0.86 -2.30 -0.05", "C -3.93 -1.78 3.09", "N -2.90 -1.96 2.10", "C -3.45 -2.14 0.76", "H -4.60 -2.65 3.14", "H -3.49 -1.63 4.07", "H -4.56 -0.90 2.86", "H -2.64 -2.31 0.03", "H -4.02 -1.27 0.42", "H -4.11 -3.02 0.71", "C -1.48 -5.14 1.73", "N -0.59 -4.05 2.04", "C 0.79 -4.49 2.10", "H -2.51 -4.78 1.68", "H -1.43 -5.93 2.50", "H -1.23 -5.60 0.77", "H 1.47 -3.66 2.34", "H 0.94 -5.26 2.88", "H 1.13 -4.93 1.14", "C -0.28 -2.78 5.10", "H 0.39 0.27 3.92", "H -0.25 -0.15 5.52", "H 1.35 -0.72 5.03", "H -0.72 -3.69 4.70", "H 0.73 -3.01 5.45", "H -0.86 -2.48 5.99", "Si 1.87 1.33 -2.00", "O 2.11 -3.05 -0.91", "O -1.40 0.31 -1.01", "H 3.02 -2.86 -0.66", "O 0.59 2.23 -2.48", "O 2.14 0.19 -3.14", "O -2.24 -4.07 -1.97", "O 3.17 2.31 -1.93", "H -3.45 -6.65 -0.47", "Si 1.85 -3.57 -2.45", "O -3.86 -5.80 -0.66", "Si -1.82 -0.32 -2.42", "O -5.92 -0.93 -1.97", "O 0.29 -3.92 -2.63", "O -3.39 -0.69 -2.60", "O -1.05 -1.73 -2.62", "H -1.81 2.73 -0.65", "H 5.64 -3.53 -0.53", "O -4.83 -4.21 -2.42", "Si -1.17 -3.31 -2.93", "Si -3.50 -5.07 -2.07"]}, "run_times": ["the ground state of a slab in VASP, in PBEsol and then r²SCAN and then HSE06, with its answer to a field (143 atoms): 1,102 s on 16 vCPUs (AMD EPYC).", "a core hole of a slab in VASP, in PBEsol and then r²SCAN and then HSE06, 6 runs (143 atoms): 629 to 1,540 s each on 16 vCPUs (AMD EPYC, Intel Xeon)."]}